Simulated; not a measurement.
{"formula": "Cs3Am2Cl8", "space_group": "P-1", "property": "relaxed structure and formation energy", "method": {"name": "r²SCAN+rVV10", "program": "dft", "known_error": "On compounds of Pa to Cm in our tests, with or without rVV10, it missed over 50 measured formation enthalpies by 0.07 to 0.08 eV per atom and 147 volumes by 2.2% on average."}, "notes": ["DFT took every step of the relaxation. No distortion of lower symmetry was looked for, except any that an order of spins or orbitals brings, so the crystal may be unstable against one.", "The values with spin–orbit coupling rest on a further run, with no atom moved and the spins started along c. All the others leave it out. With Pa to Cm we haven't tested the coupling's effect on the formation energy against measurement, and it can differ much between functionals and between programs.", "The hull is built from a list of measured and predicted phases of these elements, in the same method. Most of those were relaxed by a learned potential and then loosely by DFT, which in a few left the potential's cell as it was.", "In our tests the cohesive energies of Th to Cm missed by up to 1 eV per atom.", "The density takes Am's mass number as 243.", "A label such as Cs1 counts that element's sites, in the structure's order.", "The formation energy is relative to bcc Cs, double hcp Am (antiferromagnetic in r²SCAN+rVV10, unlike the real metal) and Cl₂ molecules.", "Nearly all the compounds of Am from which the hull is built are copies of like elements' compounds, so a missing competing phase is likelier than usual.", "A partly filled 5f shell has several states in r²SCAN, and a calculation can end in one that is up to 0.1 eV per atom above the lowest, with another gap and another ranking of the magnetic orders. In our tests, r²SCAN's volumes for metals with moments on americium ran from 4 to 15% too large. In our tests against measurement, r²SCAN bound trivalent americium too weakly, by about 0.8 eV for each Am atom, and tetravalent by 0.4. So it can make americium divalent where it really isn't.", "The moments on americium are the spins alone, without the orbital moment. In trivalent americium, the usual kind, the orbital moment cancels the spin, so americium may really have no moment.", "Americium has no stable isotope, so this crystal is radioactive.", "Without a U, r²SCAN+rVV10 can turn an insulating oxide or halide with moments into a metal.", "r²SCAN+rVV10 can give a metal moments that are too large, or that the real one lacks, and can choose the wrong order."], "caution": "Some of these results are doubtful; see the notes after them.", "values": {"formation_energy_eV_per_atom": -2.427, "energy_above_hull_meV_per_atom": 35, "cohesive_energy_eV_per_atom": 3.82, "band_gap_eV": 0.0, "states_at_fermi_level_per_eV_per_atom": 0.57, "unenhanced_sommerfeld_coefficient_mJ_per_K2_per_mol_of_atoms": 1.34, "density_g_per_cm3": 4.27, "volume_Å3_per_atom": 34.99, "magnetic_order": "ferromagnetic", "kind_of_order_is_decided_in_this_method": false, "net_moment_μB_per_formula_unit": 13.0, "formation_energy_with_spin_orbit_eV_per_atom": -2.425, "band_gap_with_spin_orbit_eV": 0.0, "states_at_fermi_level_with_spin_orbit_per_eV_per_atom": 0.69, "dimensions_of_bonding": 3, "is_polar": false, "nearest_neighbours_Å": {"Am–Cl": 2.75, "Cs–Cl": 3.27}, "neighbours": {"Cs1": "6 Cl (2 at 3.27, 2 at 3.47 and 2 at 3.55 Å)", "Cs2": "9 Cl at 3.37 to 4.16 Å", "Am": "6 Cl at 2.75 to 2.88 Å [AmCl₆ octahedron, angles 77 to 104°]", "Cl1": "2 Am at 2.80 and 2.83 Å (100° apart) and 2 Cs at 3.47 and 4.08 Å", "Cl2": "1 Am at 2.75 Å and 4 Cs (3 at 3.43 to 3.70 and 1 at 4.16 Å)", "Cl3": "2 Am at 2.77 and 2.88 Å (101° apart) and 2 Cs at 3.37 and 3.57 Å", "Cl4": "1 Am at 2.77 Å and 4 Cs at 3.27 to 3.71 Å"}, "lowest_mixture_of_other_formulas": [{"formula": "Am2Cl5", "space_group": "C2/c", "share_of_atoms": 0.538, "formation_energy_eV_per_atom": -2.565, "structure_is_by_analogy": true}, {"formula": "CsCl", "space_group": "Pm-3m", "share_of_atoms": 0.462, "formation_energy_eV_per_atom": -2.341, "structure_is_from": "the Materials Project"}], "energy_above_that_mixture_meV_per_atom": 35}, "structure": {"cell": {"a": 7.42, "b": 7.174, "c": 9.963, "alpha": 112.42, "beta": 91.63, "gamma": 109.46}, "sites": [["Cs", "1a", 0, 0, 0], ["Cs", "2i", 0.3983, 0.7586, 0.1741], ["Am", "2i", 0.2477, 0.484, 0.6071], ["Cl", "2i", 0.0614, 0.7744, 0.6365], ["Cl", "2i", 0.0864, 0.3504, 0.8158], ["Cl", "2i", 0.4735, 0.2396, 0.4976], ["Cl", "2i", 0.5397, 0.7449, 0.8517]], "relaxed_in": "r²SCAN+rVV10", "before_relaxation": {"source": "a guess, made by putting other elements into another crystal's structure, with its cell estimated from like compounds, by learned potentials and a fit to DFT's volumes", "space_group": "P-1", "cell": {"a": 7.233, "b": 8.254, "c": 9.954, "alpha": 110.74, "beta": 90.94, "gamma": 112.95}, "sites": [["Cs", "1a", 0, 0, 0], ["Cs", "2i", 0.4643, 0.8716, 0.2294], ["Am", "2i", 0.2397, 0.4777, 0.6145], ["Cl", "2i", 0.0433, 0.7181, 0.6501], ["Cl", "2i", 0.0595, 0.2478, 0.7564], ["Cl", "2i", 0.4857, 0.2874, 0.5128], ["Cl", "2i", 0.491, 0.7477, 0.8686]]}}, "notes_on_the_results": {"notes": ["The states at the Fermi level are averaged over about 0.1 eV. Its bands overlap so little that this average may be what gives it most of them, so they and the Sommerfeld coefficient are only rough.", "The crystal's relaxation moved far from the starting structure.", "Through its 6 Cl, Am shares edges with 2 Am. That count leaves out Cs.", "Another structure of this formula, one built by analogy with a form of Cs₃Pu₂Cl₈, in space group P-1 too, lies 4 meV per atom above the crystal, which counts as a tie, and its volume is about 5% larger.", "The magnetic order is undecided, since the lowest states are too close to rank with confidence.", "Any gap is under 0.05 eV, as the valence and conduction bands touch or nearly do. They are at most 0.01 eV apart. DFT can miss strong correlation in the 5f bands of americium, so the real states at the Fermi level may be quite different."]}, "run_times": {"relaxation_and_ground_state": ["r²SCAN+rVV10 single point, 29 runs (spin-polarised): from 20 s (13 atoms, 48 k-points, light settings) to 4.3 min (26 atoms, 112 k-points) on 16 vCPUs, summing to 39 min.", "r²SCAN+rVV10 relaxation, 6 runs (spin-polarised): from 4.1 min (13 atoms, 90 k-points, 2 steps) to 65 min (26 atoms, 40 k-points, 29 steps) on 16 vCPUs (Intel Xeon), summing to 2.2 h.", "r²SCAN+rVV10 single point with band energies, 2 runs (13 atoms, 224 k-points, spin-polarised): 4.1 min (bands at 7 k-points) and 5.4 min (bands at 245 k-points) on 16 vCPUs (Intel Xeon).", "r²SCAN+rVV10 single point with density of states (13 atoms, 48 k-points, 384-point k-mesh for the density of states, spin-polarised): 2.2 min on 16 vCPUs (Intel Xeon).", "r²SCAN+rVV10+SOC single point with density of states (13 atoms, 48 k-points, 384-point k-mesh for the density of states): 19 min on 16 vCPUs (Intel Xeon).", "Together these used 53 vCPU-hours."]}}